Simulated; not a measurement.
{"material": "amorphous Si₄₈Al₄₀Ca₁₂ oxynitride with 11% N", "family": "silicate glasses and oxynitrides", "design": {"base": "Si", "second": "Al", "second_percent": 40, "third": "Ca", "third_percent": 12, "fourth": null, "fourth_percent": 0, "nitrogen": 11}, "nominal_atomic_percent": {"Al": 15.43, "Ca": 4.63, "N": 6.76, "O": 54.67, "Si": 18.52}, "method": "The learned potential PET-MAD-S 1.6 cooled 6 melts of about 101 atoms (starting temperature 3700 to 4100 K) at 82 to 91 K/ps, with its pressure corrected to DFT's, to 45% of their starting temperature, and then to 300 K in a few ps. r²SCAN+rVV10 then relaxed each glass's atoms and volume at 0 K. Springs kept the hot anions from pairing. So fast a quench leaves more disorder than a real glass has, and the composition may really crystallise or unmix. VASP then calculated the cells in r²SCAN+rVV10 at one k-point, without spin. A cell counts as relaxed if no force is over 0.15 eV/Å. A learned potential proposes how the ions follow a strain or a field, and directions in which it slides are pinned. That can leave one cell's modulus a fifth too high. The moduli are Voigt's averages, an upper bound. Neighbours are counted within 1.32 times the cation's usual distance to its three nearest anions, and their means are over the cations. The mean bond length averages each kind of bond's median. The formation energy is from the elements' crystals and molecules, whose runs had their own cutoff and k-meshes, with no correction. The electrons' responses are plain r²SCAN's. The spectrum is of independent electrons on a finer mesh, with the empty bands raised by HSE06's shift. Tauc's line is fitted where α is 30,000 to 200,000 per cm, and no gap is given where it ends well below the cells' lowest transitions. The index is at 633 nm, from ε∞ in a finite field, with that spectrum's dispersion.", "check_against_measurements": {"summary": "Against measurements on dense films and bulk glasses of oxides and oxynitrides, this method's mean error, and its root-mean-square error in a change, were: density 1% low and 5% (45 cases); Young's modulus 18% low and 21% (29 cases); index 1% high and 3% (34 cases); dielectric constant κ 3% low and 37% (76 cases); Tauc gap 13% low and 23% (31 cases, and 1 with no value). Over amorphous materials of all sorts, they were 1% high and 2% for 50 bond lengths, and 1% high and 13% for 53 coordination numbers. No formation energy or thermal conductivity was compared.", "properties": {"density": {"bar": "met", "least_change_taken_as_resolved": "12%"}, "Young's modulus": {"bar": "missed, with an error in a change of 21% (23% among films), against a bar of 11% and 64% for predicting no change", "least_change_taken_as_resolved": "26%"}, "refractive index": {"bar": "missed, with an error in a change of 4.1% among films, against a bar of 3.5% and 19% for predicting no change", "least_change_taken_as_resolved": "7%"}, "dielectric constant κ": {"bar": "missed, with an error in a change of 37% (45% among films), against a bar of 15% and 90% for predicting no change", "least_change_taken_as_resolved": "57%"}, "Tauc gap": {"bar": "missed, with an error in a change of 23%, against a bar of 9% and 39% for predicting no change", "least_change_taken_as_resolved": "26%"}, "mean bond length": {"bar": "missed, with an error in a change of 2.7% among films, against a bar of 2% and 22% for predicting no change", "least_change_taken_as_resolved": "4%"}, "mean coordination number": {"bar": "missed, with an error in a change of 13% (15% among films), against a bar of 10% and 69% for predicting no change", "least_change_taken_as_resolved": "17%"}}}, "density_g_per_cm3": {"mean": 2.754, "standard_error": 0.018, "cells": 6}, "youngs_modulus_gpa": {"mean": 104.362, "standard_error": 6.305, "cells": 6}, "refractive_index": {"mean": 1.633, "standard_error": 0.005, "cells": 4}, "static_dielectric_constant": {"mean": 7.066, "standard_error": 0.154, "cells": 4}, "tauc_gap_ev": {"mean": 5.834, "standard_error": 0.125, "cells": 4}, "mean_coordination": {"mean": 4.361, "standard_error": 0.02, "cells": 6}, "mean_bond_length_angstrom": {"mean": 1.837, "standard_error": 0.005, "cells": 6}, "formation_energy_ev_per_atom": {"mean": -2.875, "standard_error": 0.011, "cells": 6}, "reuss_lower_bound_on_youngs_modulus_gpa": 92.848, "neighbours": {"Al": {"N": {"number": 0.581, "median_distance_angstrom": 1.868}, "O": {"number": 3.656, "median_distance_angstrom": 1.785}}, "Ca": {"N": {"number": 0.429, "median_distance_angstrom": 2.586}, "O": {"number": 5.714, "median_distance_angstrom": 2.422}}, "N": {"Al": {"number": 1.317, "median_distance_angstrom": 1.868}, "Ca": {"number": 0.293, "median_distance_angstrom": 2.586}, "Si": {"number": 1.732, "median_distance_angstrom": 1.709}}, "O": {"Al": {"number": 1.03, "median_distance_angstrom": 1.785}, "Ca": {"number": 0.485, "median_distance_angstrom": 2.422}, "Si": {"number": 1.148, "median_distance_angstrom": 1.632}}, "Si": {"N": {"number": 0.634, "median_distance_angstrom": 1.709}, "O": {"number": 3.384, "median_distance_angstrom": 1.632}}}, "spectrum": {"note": "Near and below the gap it includes the defect states that so fast a quench leaves.", "photon_energy_ev": [4.8, 5.3, 5.8, 6.3, 6.8, 7.3, 7.8, 8.3, 8.8], "epsilon_2": [0.006, 0.015, 0.037, 0.099, 0.199, 0.368, 0.609, 0.95, 1.285]}, "notes_on_the_results": {"remarks": ["HSE06's highest filled and lowest empty levels at Γ, which may be a defect's, lie 4.64, 4.93, 4.33, 4.66 eV apart in the cells. It puts the six levels on each side of the gap 1.09 eV further apart, on average, than r²SCAN does.", "Tauc's line is fitted to the cells' mean r²SCAN spectrum of independent electrons, raised by that much, where α is 30,000 to 200,000 cm⁻¹. α first reaches 10,000 cm⁻¹ at 6.10 eV and 100,000 cm⁻¹ at 7.60 eV.", "The cells' own indices are 1.631, 1.619, 1.635, 1.644, and those cells' mean density is 2.732 g/cm³."]}, "run_times": ["melt and quench on the learned potential PET-MAD-S 1.6 (with VASP's single points, to correct its pressure), 6 runs (98 to 104 atoms): 5,871 to 11,592 s each on 4 vCPUs (AMD EPYC).", "r²SCAN+rVV10 relaxation in VASP, 6 runs (98 to 104 atoms): 281 to 499 s each on 16 vCPUs (AMD EPYC, Intel Xeon).", "r²SCAN response to a field in VASP, 4 runs (98 to 101 atoms): 882 to 1,683 s each on 16 vCPUs (AMD EPYC, Intel Xeon).", "r²SCAN+rVV10 force constants in VASP, 4 runs (98 to 101 atoms): 496 to 808 s each on 16 vCPUs (AMD EPYC, Intel Xeon).", "r²SCAN+rVV10 elastic constants in VASP, 6 runs (98 to 104 atoms): 701 to 1,183 s each on 16 vCPUs (AMD EPYC, Intel Xeon).", "HSE06 levels in VASP, 4 runs (98 to 101 atoms): 101 to 158 s each on 16 vCPUs (AMD EPYC, Intel Xeon).", "r²SCAN optical spectrum in VASP, 4 runs (98 to 101 atoms): 529 to 674 s each on 16 vCPUs (AMD EPYC, Intel Xeon)."]}